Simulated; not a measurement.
{"formula": "LiMoO2", "space_group": "C2/m", "property": "magnetic ground state among collinear orders", "method": {"name": "r²SCAN+U (U = 2.7 eV on Mo)", "program": "dft", "known_error": "On oxides and halides with a U in our tests, it told rightly whether a magnet has a net moment or is an antiferromagnet in 158 of 184, missed measured ordered moments by 0.3 μB on average, and gave an order to 10 of 11 that really have none. Its competing phases and elements may have used any of our builds. Put on one zero, their energies agreed within 0.13 meV per atom in nine of ten, but about one magnetic run in fifty ended in another state."}, "notes": ["The moments are spins alone, and a site's is that within a sphere whose radius is about 0.4 of its atom's shortest bond. That holds only a third to three quarters of a 4d or 5d ion's spin.", "The gap in r²SCAN+U may be too narrow, but a U on Mo or W can also open a gap in a crystal that is really a metal."], "caution": "Some of these results are doubtful; see the notes after them.", "values": {"magnetic_order": "antiferromagnetic", "kind_of_order_is_decided_in_this_method": true, "net_moment_μB_per_formula_unit": 0.0, "site_moments_μB": {"Mo": [1.69, -1.69]}, "list_of_orders": [{"order": "spins opposed in all of the Mo–Mo pairs at 3.01 Å, none at 5.12 Å and all at 5.26 Å", "energy_meV_per_magnetic_atom": -381}, {"order": "spins opposed in all of the Mo–Mo pairs at 3.01 Å, none at 5.12 Å and none at 5.26 Å", "energy_meV_per_magnetic_atom": -381}, {"order": "the ground state's order (spins opposed in half of the Mo–Mo pairs at 3.01 Å, none at 5.12 Å and half at 5.26 Å)", "energy_meV_per_magnetic_atom": -251}, {"order": "spins opposed in half of the Mo–Mo pairs at 3.01 Å, all at 5.12 Å and all at 5.26 Å", "energy_meV_per_magnetic_atom": -237}, {"order": "parallel spins", "energy_meV_per_magnetic_atom": 0}]}, "structure": {"cell": {"a": 5.376, "b": 3.006, "c": 5.342, "beta": 110.21}, "sites": [["Li", "2c", 0, 0, 0.5], ["Mo", "2b", 0, 0.5, 0], ["O", "4i", 0.2562, 0, 0.2428]], "relaxed_in": "r²SCAN+U (U = 2.7 eV on Mo)", "starting_structure": "a calculated one from the Materials Project"}, "ground_state": {"method": "r²SCAN+U", "program": "dft", "energy_above_hull_meV_per_atom": 0}, "notes_on_the_results": {"notes": ["By their coarse meshes of k-points, the list's energies can be several meV off.", "The crystal's relaxation began in space group C2/m with 8 atoms in the primitive cell, and ended within 0.03 Å of a smaller cell in that group.", "The lowest calculated mixture of competing phases rests on the fitted energy of Mo, with which that metal's compounds are usually off by 0.1 eV for each of its atoms, and seldom by over 0.3. Alloys and other metal-rich compounds of Mo are left out in r²SCAN+U, and one of them might lower the mixture.", "Spins are opposed in all of the Mo–Mo pairs at 3.01 Å and in half at 3.08 Å.", "This is the lowest state found from 20 collinear starts. The list's distances and energies, per Mo, are from rougher runs with fewer k-points, on one structure from earlier in the search, far from the final one. With the two compared states relaxed and with the full k-points, this state lies 229 meV per Mo below parallel spins. The order that is lowest in the list ends 8.4 meV per Mo above this one. The list leaves out further states, from −1.6 up.", "In its magnetic order, a distortion shifts atoms by up to 0.08 Å, which is averaged out in the structure that is given.", "A U works against bonds between atoms of Mo or W, and favours moments in their place. In our tests the U stretched the Mo–Mo pairs of four halides 0.6 to 0.7 Å beyond their measured lengths, which r²SCAN alone missed by 0.2 to 0.3. It stretched two other crystals' by 0.2, and left several as they were. In this crystal, atoms of Mo or W have moments, and their polyhedra share edges or faces. Not all such neighbours really bond. But if these do, their moments, their couplings and the gap may be false, and a form with shorter bonds may be more stable. An oxide may also seem much more stable than it is: of 36 with such moments, the U lowered the energy above the hull in 28, and by over 100 meV per atom in 11."]}}